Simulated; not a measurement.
{"material": "amorphous SiO₂/largely crystalline HfO₂ with an oxide layer of 75% Ga and 25% Sn", "family": "dipole layers between amorphous silica and largely crystalline hafnia", "design": {"dopant": "Ga", "codopant": "Sn", "share": 25}, "added_cations_1e14_per_cm2": {"Ga": 5.44, "Sn": 1.81}, "method": "Learned potentials made this structure. NEP89 quenched the two films, and PET-MAD relaxed them, and then, with every mass set to 25 u, melted the middle of the stack at 5000 K, held it at 3200 K for 4.5 ps, cooled it to 1400 K in 9 ps and then to 100 K, and relaxed it. r²SCAN at 500 eV (PAW, Γ point, dipole correction) then relaxed it for up to 12 steps, towards 0.12 eV/Å. Atoms tagged 0 stayed where the potentials put them, and those tagged 2 moved as one body. The undoped stacks' and crystalline oxides' values were calculated beforehand in the DFT code, with the same PAW files. A threshold shift is the vacuum step of a blank, which is the same stack with a layer of HfO₂, less this stack's.", "check_against_measurements": "This method missed its check: for six elements, differences between mean shifts were 0.32 V off, where 0.25 was allowed and predicting no change gives 0.44. That supports a large change's direction, and not its size. The other quantities are unchecked. No measured shift was compared for Ga. No measured shift was compared for Sn.", "limits": "There is no silicon channel, gate metal or fixed charge, and the layer was put at the interface by hand. The potentials have no explicit long-range electrostatics. PET-MAD's energies favour large dipoles more than r²SCAN's do, so it probably exaggerates differences between layers. The slab's free faces can set its gap. The melt's height is fixed by an assumed volume for each oxide, which the added thickness mostly repeats.", "note": "This is one small glass. Its step scatters from glass to glass by 0.6 to 1.2 V, depending on the layer, so only the mean of many is a prediction. A state's shares are as the DFT code divides it among the atoms, and another division would give other shares.", "zero_of_the_shifts": "The blank only adds HfO₂ to HfO₂, which should shift nothing, yet its vacuum step lies 0.26 ± 0.05 V from that of the stack with no layer, for an unknown cause. So the zero of these shifts is unsure by about that much, and those from the blank were mostly more negative than the measured ones.", "threshold_shift_of_all_cells_V": {"mean": 0.078, "standard_error": 0.067, "cells": 119, "mean_from_the_stack_with_no_layer": 0.344}, "r2SCAN": {"vacuum_step_hafnia_less_silica_eV": -1.597, "slab_gap_eV": 2.103, "highest_filled_state_shares": {"Si": 0.0, "O": 0.95, "Hf": 0.05, "Ga": 0.0, "Sn": 0.0}, "lowest_empty_state_shares": {"Si": 0.03, "O": 0.52, "Hf": 0.03, "Ga": 0.02, "Sn": 0.39}, "threshold_shift_V": 0.976, "largest_force_left_eV_per_angstrom": 2.273, "dopants": {"Ga": {"effective_coordination_number": 3.82, "oxygen_bond_angstrom": 1.84, "share_of_its_oxygens_on_Si": 0.57, "share_of_its_oxygens_on_Hf": 0.48}, "Sn": {"effective_coordination_number": 4.97, "oxygen_bond_angstrom": 2.047, "share_of_its_oxygens_on_Si": 0.27, "share_of_its_oxygens_on_Hf": 0.73}}, "Si_O_Si_bridges": 37, "oxygens_on_one_Si": 22, "O_O_bonds": 0}, "structure_from_the_learned_potentials": {"cell_angstrom": [10.5, 10.5, 29.0], "elements": "Si O O Si Si O O O O Si O O O Si O Si O Si O O O O Si O Si Si Si Si O O Si O O O Si Si Si Si O O O O Si O O O Si O O O O O O O O Si O O O O O O O O O Si O Si O Si O Si O O O Hf O O Hf O Hf Hf Hf O O Hf Hf O Hf O O O Hf O Hf O O O O O Hf Hf O O Hf O Hf O O O O O O Hf Hf O O Hf O O O O O Hf O Hf O O O Hf O Hf O O O Hf Hf O O Hf O O O O O O O O O O Ga Ga O O O O Ga O Sn Sn O O Ga Ga Ga", "tags": "011110101110101011011100011100110011010010000101001111111101111000100001212211212121211222211211112122212211112111122122121122222212211212112121111111111111111111111", "positions_angstrom": [[6.169, 8.598, 8.514], [1.883, 9.678, 16.161], [9.715, 3.218, 9.616], [9.961, 10.01, 11.074], [6.915, 7.592, 13.7], [3.147, 6.063, 6.755], [1.332, 7.137, 11.474], [7.966, 6.501, 6.012], [5.414, 8.295, 9.944], [8.597, 2.809, 14.946], [10.065, 3.33, 14.495], [3.481, 0.656, 8.175], [8.208, 6.861, 13.073], [1.668, 5.991, 7.445], [5.725, 7.492, 12.495], [1.436, 3.488, 6.146], [3.569, 5.921, 10.741], [0.68, 2.717, 13.52], [7.749, 8.847, 8.706], [7.185, 9.035, 14.376], [5.059, 1.337, 10.143], [1.038, 10.216, 11.31], [9.06, 3.06, 6.492], [9.16, 4.525, 7.136], [2.323, 1.757, 8.362], [10.327, 3.918, 10.936], [8.023, 5.905, 11.761], [2.004, 6.074, 10.424], [2.502, 4.258, 5.133], [5.231, 5.897, 5.355], [8.728, 7.798, 9.461], [1.169, 4.71, 10.546], [0.892, 1.212, 8.884], [1.892, 6.64, 8.925], [5.105, 8.686, 11.501], [0.282, 5.981, 16.328], [6.396, 6.218, 6.499], [2.376, 7.692, 12.56], [6.425, 4.864, 7.436], [9.197, 1.808, 7.525], [5.519, 2.954, 16.371], [5.918, 7.503, 7.355], [6.14, 3.351, 6.859], [2.119, 2.193, 6.81], [5.834, 2.175, 7.929], [2.914, 2.742, 9.524], [3.899, 4.96, 5.782], [3.024, 6.392, 13.291], [10.445, 3.09, 5.551], [4.702, 3.563, 6.11], [5.7, 10.043, 12.054], [0.893, 1.17, 13.889], [1.714, 5.219, 16.046], [9.298, 4.954, 11.6], [3.506, 8.582, 11.796], [3.884, 2.288, 10.767], [4.527, 3.523, 11.516], [9.264, 0.658, 10.084], [7.493, 2.953, 5.977], [0.115, 7.325, 15.49], [7.885, 6.898, 10.495], [9.869, 8.633, 10.181], [6.274, 6.823, 14.955], [9.209, 6.753, 8.343], [0.376, 6.528, 6.524], [5.028, 0.92, 8.593], [9.165, 9.825, 12.458], [9.854, 1.72, 9.007], [5.696, 10.062, 8.093], [9.309, 6.097, 6.895], [1.32, 4.409, 7.506], [2.83, 9.235, 14.918], [7.339, 10.151, 22.049], [9.096, 8.774, 20.268], [2.085, 2.416, 23.815], [5.589, 3.787, 22.34], [1.803, 6.256, 20.112], [3.928, 8.181, 15.34], [3.841, 6.371, 23.442], [2.125, 0.97, 19.945], [2.088, 3.786, 22.342], [4.734, 5.312, 12.227], [9.088, 9.037, 22.342], [5.492, 3.526, 20.287], [5.591, 5.225, 23.866], [7.349, 2.336, 19.737], [0.24, 7.55, 19.666], [7.337, 7.625, 21.858], [0.341, 6.372, 23.442], [0.336, 7.624, 21.858], [9.088, 7.667, 23.816], [5.598, 8.88, 20.284], [2.227, 10.092, 18.332], [5.59, 10.476, 23.865], [2.091, 4.937, 18.676], [3.385, 10.498, 14.063], [8.686, 2.458, 16.549], [0.652, 0.985, 17.925], [2.086, 7.666, 23.817], [5.77, 1.393, 18.948], [2.088, 9.036, 22.344], [7.34, 6.372, 23.442], [3.833, 7.624, 21.859], [8.888, 1.231, 19.035], [0.339, 1.123, 23.44], [0.338, 10.15, 22.052], [0.384, 2.127, 19.652], [3.7, 6.15, 18.419], [2.089, 3.491, 20.211], [9.385, 5.187, 16.432], [0.335, 2.374, 21.856], [3.943, 8.84, 18.059], [0.467, 8.839, 18.13], [9.136, 4.692, 18.341], [5.648, 8.429, 16.417], [9.088, 10.475, 23.866], [3.832, 2.374, 21.856], [7.321, 7.828, 19.685], [0.34, 4.901, 22.053], [2.089, 10.474, 23.866], [7.592, 4.012, 14.611], [5.586, 2.417, 23.811], [0.396, 3.655, 18.34], [3.951, 7.675, 19.708], [2.091, 5.224, 23.867], [3.839, 1.123, 23.44], [9.086, 2.417, 23.811], [3.839, 4.9, 22.052], [5.586, 7.667, 23.814], [9.089, 3.788, 22.34], [8.909, 6.374, 19.4], [7.339, 1.124, 23.439], [3.838, 10.15, 22.052], [6.658, 5.085, 11.898], [4.478, 4.661, 14.219], [5.588, 9.038, 22.341], [3.806, 2.156, 19.643], [7.334, 2.376, 21.855], [7.037, 8.378, 17.844], [6.004, 4.64, 15.498], [9.09, 5.226, 23.866], [2.148, 8.822, 20.1], [7.34, 4.903, 22.05], [3.514, 1.1, 17.851], [9.161, 3.487, 20.237], [3.275, 1.382, 11.949], [9.376, 10.127, 15.884], [8.091, 1.502, 14.139], [5.65, 10.366, 16.149], [0.534, 6.223, 17.966], [9.457, 0.965, 17.212], [0.171, 8.911, 16.301], [7.277, 3.923, 18.492], [1.994, 3.632, 13.569], [5.793, 6.419, 19.89], [5.974, 5.821, 17.088], [5.208, 1.325, 17.091], [1.778, 8.666, 13.729], [5.394, 4.887, 18.693], [5.144, 1.026, 13.371], [3.776, 3.679, 18.335], [0.16, 2.738, 11.969], [2.65, 5.002, 14.498], [1.977, 0.32, 12.706], [8.554, 10.272, 14.092]]}, "structure_after_r2SCAN": {"cell_angstrom": [10.5, 10.5, 29.0], "elements": "Si O O Si Si O O O O Si O O O Si O Si O Si O O O O Si O Si Si Si Si O O Si O O O Si Si Si Si O O O O Si O O O Si O O O O O O O O Si O O O O O O O O O Si O Si O Si O Si O O O Hf O O Hf O Hf Hf Hf O O Hf Hf O Hf O O O Hf O Hf O O O O O Hf Hf O O Hf O Hf O O O O O O Hf Hf O O Hf O O O O O Hf O Hf O O O Hf O Hf O O O Hf Hf O O Hf O O O O O O O O O O Ga Ga O O O O Ga O Sn Sn O O Ga Ga Ga", "tags": "011110101110101011011100011100110011010010000101001111111101111000100001212211212121211222211211112122212211112111122122121122222212211212112121111111111111111111111", "positions_angstrom": [[6.169, 8.598, 8.514], [1.846, 9.576, 16.155], [9.77, 3.233, 9.579], [9.98, 10.013, 11.065], [6.905, 7.362, 13.723], [3.147, 6.063, 6.755], [1.406, 7.215, 11.442], [7.966, 6.501, 6.012], [5.54, 8.477, 10.074], [8.187, 2.478, 14.882], [9.584, 2.848, 14.266], [3.481, 0.656, 8.175], [8.248, 6.74, 13.107], [1.668, 5.991, 7.445], [5.763, 7.51, 12.513], [1.436, 3.488, 6.146], [3.612, 5.976, 10.704], [0.492, 2.64, 13.494], [7.749, 8.847, 8.706], [7.186, 8.74, 14.524], [5.036, 1.229, 10.168], [1.044, 10.234, 11.346], [9.06, 3.06, 6.492], [9.16, 4.525, 7.136], [2.323, 1.757, 8.362], [10.379, 3.878, 10.922], [8.066, 5.856, 11.735], [2.027, 6.096, 10.42], [2.502, 4.258, 5.133], [5.231, 5.897, 5.355], [8.748, 7.813, 9.448], [1.212, 4.728, 10.615], [0.892, 1.212, 8.884], [1.892, 6.64, 8.925], [5.203, 8.82, 11.634], [0.167, 5.868, 16.264], [6.396, 6.218, 6.499], [2.444, 7.778, 12.524], [6.425, 4.864, 7.436], [9.197, 1.808, 7.525], [5.167, 2.171, 15.581], [5.918, 7.503, 7.355], [6.14, 3.351, 6.859], [2.119, 2.193, 6.81], [5.834, 2.175, 7.929], [2.936, 2.709, 9.547], [3.899, 4.96, 5.782], [3.05, 6.447, 13.257], [10.445, 3.09, 5.551], [4.702, 3.563, 6.11], [5.774, 10.128, 12.428], [1.06, 1.203, 13.954], [1.691, 5.234, 16.08], [9.31, 4.869, 11.596], [3.59, 8.708, 11.846], [3.914, 2.242, 10.792], [4.586, 3.532, 11.434], [9.263, 0.669, 10.103], [7.493, 2.953, 5.977], [0.004, 7.208, 15.409], [7.946, 6.907, 10.52], [9.897, 8.652, 10.156], [6.141, 6.455, 14.837], [9.209, 6.753, 8.343], [0.376, 6.528, 6.524], [5.028, 0.92, 8.593], [9.156, 9.784, 12.449], [9.854, 1.72, 9.007], [5.696, 10.062, 8.093], [9.309, 6.097, 6.895], [1.32, 4.409, 7.506], [2.844, 9.238, 14.922], [7.244, 10.065, 22.015], [9.012, 8.715, 20.216], [1.99, 2.33, 23.781], [5.494, 3.701, 22.306], [1.432, 5.978, 20.08], [3.869, 8.074, 15.262], [3.746, 6.285, 23.408], [2.007, 0.849, 19.914], [1.994, 3.7, 22.308], [4.726, 5.287, 12.161], [8.993, 8.951, 22.308], [5.401, 3.416, 20.233], [5.497, 5.139, 23.832], [7.256, 2.306, 19.688], [0.116, 7.424, 19.648], [7.243, 7.539, 21.824], [0.246, 6.286, 23.408], [0.241, 7.538, 21.824], [8.994, 7.581, 23.782], [5.557, 8.846, 20.225], [2.09, 9.943, 18.328], [5.496, 10.39, 23.831], [1.935, 4.822, 18.605], [3.54, 10.565, 14.267], [8.314, 2.109, 16.453], [0.534, 0.85, 17.9], [1.991, 7.58, 23.784], [5.75, 1.347, 18.764], [1.993, 8.95, 22.31], [7.246, 6.286, 23.408], [3.739, 7.538, 21.825], [8.787, 1.146, 19.005], [0.244, 1.037, 23.406], [0.244, 10.064, 22.018], [0.278, 2.012, 19.622], [3.568, 6.013, 18.674], [2.033, 3.352, 20.108], [9.334, 4.955, 16.323], [0.24, 2.288, 21.822], [3.898, 8.643, 17.976], [0.368, 8.701, 18.065], [9.048, 4.638, 18.3], [5.508, 7.918, 16.426], [8.994, 10.389, 23.832], [3.738, 2.288, 21.822], [7.269, 7.761, 19.669], [0.246, 4.815, 22.019], [1.995, 10.388, 23.832], [7.205, 3.702, 14.604], [5.491, 2.331, 23.777], [0.262, 3.51, 18.281], [3.944, 7.669, 19.706], [1.997, 5.138, 23.833], [3.744, 1.037, 23.406], [8.991, 2.331, 23.778], [3.744, 4.814, 22.018], [5.492, 7.58, 23.78], [8.994, 3.702, 22.306], [8.789, 6.286, 19.393], [7.245, 1.037, 23.405], [3.743, 10.064, 22.018], [6.663, 5.1, 11.903], [4.258, 4.474, 14.112], [5.494, 8.952, 22.307], [3.678, 2.071, 19.586], [7.24, 2.29, 21.821], [6.954, 8.134, 17.765], [5.626, 4.325, 15.471], [8.995, 5.14, 23.832], [2.072, 8.66, 20.036], [7.245, 4.817, 22.016], [3.421, 0.917, 17.865], [9.019, 3.425, 20.149], [3.296, 1.48, 12.059], [9.375, 10.024, 15.785], [7.614, 1.126, 14.075], [5.583, 10.023, 16.08], [0.33, 6.101, 17.901], [9.34, 0.816, 17.195], [0.151, 8.785, 16.234], [7.126, 3.888, 18.325], [1.445, 3.929, 13.658], [5.761, 6.354, 19.849], [5.499, 5.655, 16.95], [5.069, 0.97, 17.072], [1.835, 8.78, 13.68], [5.262, 4.83, 18.725], [5.389, 0.676, 14.053], [3.749, 3.55, 18.185], [0.179, 2.622, 11.888], [2.5, 5.109, 14.432], [2.031, 0.362, 12.693], [8.512, 9.978, 14.068]]}, "run_times": ["melt and quench of 2 cells with the learned potential PET-MAD, 64 runs (165 atoms): 4,170 to 7,216 s each on 4 vCPUs (AMD EPYC).", "r²SCAN relaxation, 128 runs (165 atoms): 129 to 1,462 s each on 16 vCPUs (AMD EPYC, Intel Xeon).", "HSE06 single point, 4 runs (165 atoms): 573 to 1,313 s each on 16 vCPUs (AMD EPYC, Intel Xeon)."]}